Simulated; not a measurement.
{"formula": "Ag2ZrAl", "space_group": "Fm-3m", "property": "relaxed structure and formation energy", "method": {"name": "r²SCAN", "program": "dft", "known_error": "On alloys and other crystals with few anions or none in our tests, it missed measured formation enthalpies by 0.05 eV per atom and volumes by 1.5% on average. Its competing phases and elements may have used any of our builds. Put on one zero, their energies agreed within 0.13 meV per atom in nine of ten, but about one magnetic run in fifty ended in another state."}, "notes": ["A learned potential took the relaxation's first steps, and DFT finished it. No distortion of lower symmetry was looked for, except any that an order of spins or orbitals brings, so the crystal may be unstable against one.", "The hull is built from a list of measured and predicted phases of these elements, in the same method. Most of those were relaxed by a learned potential and then loosely by DFT, which in a few left the potential's cell as it was.", "In our tests the cohesive energies of 22 transition metals missed by 0.4 eV per atom on average, and a compound carries its elements' errors in proportion.", "The states at the Fermi level are averaged over about 0.1 eV.", "The formation energy is relative to fcc Ag, ω-Zr (lower in r²SCAN than its usual form) and fcc Al.", "Our list of phases has no other structure of this formula, so none was compared."], "values": {"formation_energy_eV_per_atom": -0.167, "energy_above_hull_meV_per_atom": 110, "cohesive_energy_eV_per_atom": 3.92, "band_gap_eV": 0.0, "states_at_fermi_level_per_eV_per_atom": 0.33, "unenhanced_sommerfeld_coefficient_mJ_per_K2_per_mol_of_atoms": 0.79, "density_g_per_cm3": 7.72, "volume_Å3_per_atom": 17.96, "magnetic_order": "none", "dimensions_of_bonding": 3, "is_polar": false, "nearest_neighbours_Å": {"Ag–Al": 2.86, "Ag–Zr": 2.86}, "neighbours": {"Ag": "4 Zr at 2.86 Å, 4 Al at 2.86 Å and 6 Ag at 3.30 Å", "Zr": "8 Ag at 2.86 Å and 6 Al at 3.30 Å", "Al": "8 Ag at 2.86 Å and 6 Zr at 3.30 Å"}, "lowest_mixture_of_other_formulas": [{"formula": "Ag", "share_of_atoms": 0.458}, {"formula": "Zr4Al3", "space_group": "P6/mmm", "share_of_atoms": 0.292, "formation_energy_eV_per_atom": -0.512, "structure_is_from": "the Materials Project"}, {"formula": "Zr2AgAl3", "space_group": "P6_3/mmc", "share_of_atoms": 0.25, "formation_energy_eV_per_atom": -0.51, "structure_is_from": "our own calculations"}], "energy_above_that_mixture_meV_per_atom": 110}, "structure": {"cell": {"a": 6.599}, "sites": [["Ag", "8c", 0.25, 0.25, 0.25], ["Zr", "4a", 0, 0, 0], ["Al", "4b", 0.5, 0.5, 0.5]], "relaxed_in": "r²SCAN", "before_relaxation": {"source": "a guess, made by putting other elements into a known structure and scaling its cell", "space_group": "Fm-3m", "cell": {"a": 6.623}, "sites": [["Ag", "8c", 0.25, 0.25, 0.25], ["Zr", "4a", 0, 0, 0], ["Al", "4b", 0.5, 0.5, 0.5]]}}, "notes_on_the_results": {"notes": ["The relaxed crystal is itself among the listed phases, one built by analogy.", "No lower state came from starting with parallel spins."]}, "run_times": {"relaxation_and_ground_state": ["The learned potential PET-MAD, first guess at the structure, which DFT may not use (4 atoms): 13 s on 4 vCPUs (AMD EPYC).", "r²SCAN single point, 4 runs (4 atoms): from 5 s (432 k-points, light settings) to 7 s (432 k-points, spin-polarised, light settings) on 4 vCPUs (AMD EPYC), summing to 24 s.", "r²SCAN relaxation, 2 runs (4 atoms): 7 s (8×8×8 k-mesh, 4 steps) and 8 s (14×14×14 k-mesh, 2 steps) on 4 vCPUs (AMD EPYC).", "r²SCAN single point with band energies (4 atoms, 9×9×9 k-mesh, bands at 108 k-points): 9 s on 4 vCPUs (AMD EPYC).", "Together these used 4.1 vCPU-minutes."]}}